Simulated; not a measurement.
{"formula": "Ca4MgAl2Si3O14", "space_group": "P1", "property": "surface energy and band edges", "of": {"face": "(0 1 0)", "terminations": ["CaO, with O at 1.18 Å beneath it as cut", "SiO, with O at 0.24 Å beneath it as cut"]}, "method": {"name": "r²SCAN on a slab", "program": "dft"}, "notes": ["The cut breaks 15.4 Ca–O (2.36 to 2.74 Å), 2.6 Mg–O (1.91 Å) and 2.6 Si–O (1.65 Å) bonds per nm², for the two new faces together.", "The slab's two sides differ, so its energy and stress are their means, and any pair of numbers is in the order of the terminations.", "The slab is bare and stoichiometric. A learned potential (PET-OMat) chose its cut.", "The remaining notes are on the crystal's structure and ground state.", "The gap in r²SCAN is typically 20 to 30% too narrow, by our tests."], "caution": "Some of these results are doubtful; see the notes after them.", "values": {"mean_surface_energy_J_per_m2": null, "ionisation_energy_eV": null, "electron_affinity_eV": null}, "structure": {"cell": {"a": 5.023, "b": 7.742, "c": 7.777, "alpha": 90.12, "beta": 89.68, "gamma": 89.62}, "sites": [["Ca", "1a", 0, 0, 0], ["Ca", "1a", 0.0238, 0.3421, 0.332], ["Ca", "1a", 0.0233, 0.849, 0.5247], ["Ca", "1a", 0.0347, 0.5292, 0.8442], ["Mg", "1a", 0.5222, 0.1776, 0.6641], ["Al", "1a", 0.5291, 0.6765, 0.1741], ["Al", "1a", 0.5688, 0.8137, 0.8133], ["Si", "1a", 0.4626, 0.0313, 0.3042], ["Si", "1a", 0.4741, 0.3224, 0.0303], ["Si", "1a", 0.585, 0.5349, 0.5222], ["O", "1a", 0.2275, 0.8096, 0.8139], ["O", "1a", 0.266, 0.5389, 0.5169], ["O", "1a", 0.3056, 0.0904, 0.477], ["O", "1a", 0.3316, 0.2924, 0.8483], ["O", "1a", 0.3312, 0.4989, 0.1093], ["O", "1a", 0.3242, 0.8483, 0.2467], ["O", "1a", 0.3469, 0.168, 0.1556], ["O", "1a", 0.7083, 0.6628, 0.6683], ["O", "1a", 0.7283, 0.6058, 0.3442], ["O", "1a", 0.7257, 0.7455, 0.0046], ["O", "1a", 0.7294, 0.3513, 0.5545], ["O", "1a", 0.7383, 0.9995, 0.7567], ["O", "1a", 0.7804, 0.0276, 0.3053], ["O", "1a", 0.792, 0.3239, 0.039]], "relaxed_in": "r²SCAN", "starting_structure": "a calculated one from the Materials Project", "slab": {"atoms": 72, "thickness_A": 23.2, "surface_cell": {"a": 5.02, "b": 7.78, "gamma": 90.3}}}, "ground_state": {"method": "r²SCAN", "program": "dft", "energy_above_hull_meV_per_atom": 35, "magnetic_order": "none"}, "notes_on_the_results": {"notes": ["Those differ slightly, which adds to the error of any difference between the runs, and can by itself fail a check.", "As cut, the slab has an electric field inside, from a polar cut or from charge that passes between its sides, and it wasn't relaxed. Another termination of this face needn't have one. Such a field tilts a slab's levels, and makes its energy depend on its thickness. So its figures are unreliable, and none is given as a value."], "on_the_method": {"known_error": "None applies, since it gives no value."}}, "run_times": {"this_property": ["The learned potential PET-OMat, first guess at the structure, which DFT may not use (24 atoms): 20 s on 4 vCPUs (AMD EPYC).", "The learned potential PET-OMat, screening and relaxations of candidate slabs, 5 runs (at most 128 atoms): from 2.2 min (1 face) to 16 min (12 faces) on 16 vCPUs, summing to 36 min.", "r²SCAN single point, 21 runs: from 13 s (24 atoms, 48 k-points) to 6.7 min (72 atoms, 77 k-points, cell with vacuum) on 16 vCPUs, summing to 47 min.", "r²SCAN single point, 4 runs: from 31 s (24 atoms, 40 k-points) to 2.3 min (72 atoms, 9 k-points, cell with vacuum) on 4 vCPUs (Intel Xeon), summing to 4.2 min.", "r²SCAN single point (24 atoms, 637 k-points): 5 s on one H100 GPU.", "r²SCAN relaxation in a fixed cell, 5 runs (cell with vacuum): from 53 s (48 atoms, 12 k-points, 9 steps) to 5.5 min (72 atoms, 40 k-points, 8 steps) on 16 vCPUs, summing to 10 min.", "HSE06 single point with band energies (24 atoms, 16 k-points, bands at 1 k-point): 23 s on 16 vCPUs (Intel Xeon).", "r²SCAN single point with band energies, 2 runs (24 atoms, bands at 1 k-point): 19 s (16 k-points) and 25 s (24 k-points) on 4 vCPUs (Intel Xeon).", "r²SCAN single point with band energies (96 atoms, 9 k-points, bands at 20 k-points, cell with vacuum): 3.6 min on 16 vCPUs (Intel Xeon).", "HSE06 single point, 2 runs (cell with vacuum): 2.1 min (72 atoms, 4 k-points) and 2.9 min (48 atoms, 12 k-points) on 16 vCPUs (Intel Xeon).", "r²SCAN single point, 2 runs (96 atoms, cell with vacuum): 99 s (9 k-points) and 11 min (49 k-points) on 16 vCPUs (AMD EPYC).", "Together these used 31 vCPU-hours and 5 s of an H100.", "These runs were for 7 cuts of its faces together."]}}